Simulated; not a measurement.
{"series": "Responses to fields and strains: GaN with n Be on cation sites and n Ti on cation sites, in a cell of 48 formula units, stress-free", "what_changes": "the number n", "about": "These values are gathered from the members' own records, and the series may have further members that aren't given here. A pair of members is compared in the methods that have both. The methods disagree on it if two put it in opposite orders, each by more than any stated margin, and it's otherwise too close to tell if one is within that margin. Signs are counted likewise. A percentage is null where the mean size is within the margin. Agreement between methods doesn't show that they're right.", "quantities": [{"quantity": "the wurtzite phase's static permittivity along c", "methods_and_checks": ["DFT, for one domain at 0 K, from structures that the learned potential PET-MAD proposed. Each functional has its own relaxations. Against measurements, the static permittivity of stress-free cells in r²SCAN+rVV10 had errors of +0 to +1% (2 values) in GaN."], "members": [{"member": "n = 0 (Ga48N48)", "r²SCAN+rVV10": 10.54, "r²SCAN": 10.63, "PBEsol": 11.19, "LDA": 10.7, "HSE06": 10.28}, {"member": "n = 2 (Ga44Be2Ti2N48)", "r²SCAN+rVV10": 11.16, "r²SCAN": 11.26, "PBEsol": 11.84, "LDA": 11.36, "HSE06": 10.93}, {"member": "n = 4 (Ga40Be4Ti4N48)", "r²SCAN+rVV10": 12.2, "r²SCAN": 12.33, "PBEsol": 12.97, "LDA": 12.5, "HSE06": 12.0}, {"member": "n = 6 (Ga36Be6Ti6N48)", "r²SCAN+rVV10": 13.16, "r²SCAN": 13.28, "PBEsol": 14.04, "LDA": 13.6, "HSE06": 12.92}, {"member": "n = 8 (Ga32Be8Ti8N48)", "r²SCAN+rVV10": 13.84, "r²SCAN": 13.94, "PBEsol": 14.79, "LDA": 14.4, "HSE06": 13.56}], "agreement": {"margin": 0.05, "all methods": {"on_each_member's_sign": {"agree": 5, "disagree": 0}, "on_each_pair's_order": {"agree": 10, "disagree": 0}}, "r²SCAN against r²SCAN+rVV10": {"on_each_member's_sign": {"agree": 5, "disagree": 0}, "on_each_pair's_order": {"agree": 10, "disagree": 0}, "mean_difference": 0.108, "mean_absolute_difference_as_percent_of_the_mean_size": 0.9, "mean_absolute_difference_in_changes_between_members_as_percent_of_their_mean_size": 1.2}, "PBEsol against r²SCAN+rVV10": {"on_each_member's_sign": {"agree": 5, "disagree": 0}, "on_each_pair's_order": {"agree": 10, "disagree": 0}, "mean_difference": 0.786, "mean_absolute_difference_as_percent_of_the_mean_size": 6.5, "mean_absolute_difference_in_changes_between_members_as_percent_of_their_mean_size": 9.3}, "LDA against r²SCAN+rVV10": {"on_each_member's_sign": {"agree": 5, "disagree": 0}, "on_each_pair's_order": {"agree": 10, "disagree": 0}, "mean_difference": 0.332, "mean_absolute_difference_as_percent_of_the_mean_size": 2.7, "mean_absolute_difference_in_changes_between_members_as_percent_of_their_mean_size": 12.1}, "HSE06 against r²SCAN+rVV10": {"on_each_member's_sign": {"agree": 5, "disagree": 0}, "on_each_pair's_order": {"agree": 10, "disagree": 0}, "mean_difference": -0.242, "mean_absolute_difference_as_percent_of_the_mean_size": 2.0, "mean_absolute_difference_in_changes_between_members_as_percent_of_their_mean_size": 2.2}}}, {"quantity": "the wurtzite phase's e33, in C/m²", "methods_and_checks": ["DFT, for one domain at 0 K, from structures that the learned potential PET-MAD proposed. Each functional has its own relaxations. This quantity wasn't checked against measurements in GaN."], "members": [{"member": "n = 0 (Ga48N48)", "r²SCAN+rVV10": 0.79, "r²SCAN": 0.73, "PBEsol": 0.75, "LDA": 0.81, "HSE06": 0.77}, {"member": "n = 2 (Ga44Be2Ti2N48)", "r²SCAN+rVV10": 0.77, "r²SCAN": 0.7, "PBEsol": 0.74, "LDA": 0.8, "HSE06": 0.74}, {"member": "n = 4 (Ga40Be4Ti4N48)", "r²SCAN+rVV10": 0.78, "r²SCAN": 0.7, "PBEsol": 0.76, "LDA": 0.84, "HSE06": 0.73}, {"member": "n = 6 (Ga36Be6Ti6N48)", "r²SCAN+rVV10": 1.06, "r²SCAN": 0.95, "PBEsol": 1.08, "LDA": 1.21, "HSE06": 0.97}, {"member": "n = 8 (Ga32Be8Ti8N48)", "r²SCAN+rVV10": 1.21, "r²SCAN": 1.11, "PBEsol": 1.26, "LDA": 1.4, "HSE06": 1.14}], "agreement": {"margin": 0.015, "all methods": {"on_each_member's_sign": {"agree": 5, "disagree": 0}, "on_each_pair's_order": {"agree": 7, "disagree": 1, "too_close_to_tell": 2}}, "r²SCAN against r²SCAN+rVV10": {"on_each_member's_sign": {"agree": 5, "disagree": 0}, "on_each_pair's_order": {"agree": 8, "disagree": 0, "too_close_to_tell": 2}, "mean_difference": -0.084, "mean_absolute_difference_as_percent_of_the_mean_size": 9.1, "mean_absolute_difference_in_changes_between_members_as_percent_of_their_mean_size": 11.2}, "PBEsol against r²SCAN+rVV10": {"on_each_member's_sign": {"agree": 5, "disagree": 0}, "on_each_pair's_order": {"agree": 7, "disagree": 0, "too_close_to_tell": 3}, "mean_difference": -0.004, "mean_absolute_difference_as_percent_of_the_mean_size": 3.5, "mean_absolute_difference_in_changes_between_members_as_percent_of_their_mean_size": 19.8}, "LDA against r²SCAN+rVV10": {"on_each_member's_sign": {"agree": 5, "disagree": 0}, "on_each_pair's_order": {"agree": 7, "disagree": 0, "too_close_to_tell": 3}, "mean_difference": 0.09, "mean_absolute_difference_as_percent_of_the_mean_size": 9.8, "mean_absolute_difference_in_changes_between_members_as_percent_of_their_mean_size": 39.7}, "HSE06 against r²SCAN+rVV10": {"on_each_member's_sign": {"agree": 5, "disagree": 0}, "on_each_pair's_order": {"agree": 8, "disagree": 0, "too_close_to_tell": 2}, "mean_difference": -0.052, "mean_absolute_difference_as_percent_of_the_mean_size": 5.6, "mean_absolute_difference_in_changes_between_members_as_percent_of_their_mean_size": 15.5}}}, {"quantity": "the wurtzite phase's d33 with its plane clamped, in pm/V", "methods_and_checks": ["DFT, for one domain at 0 K, from structures that the learned potential PET-MAD proposed. Each functional has its own relaxations. This quantity wasn't checked against measurements in GaN."], "members": [{"member": "n = 0 (Ga48N48)", "r²SCAN+rVV10": 1.96, "r²SCAN": 1.82, "PBEsol": 1.96, "LDA": 1.98, "HSE06": 1.92}, {"member": "n = 2 (Ga44Be2Ti2N48)", "r²SCAN+rVV10": 1.98, "r²SCAN": 1.83, "PBEsol": 2.01, "LDA": 2.05, "HSE06": 1.92}, {"member": "n = 4 (Ga40Be4Ti4N48)", "r²SCAN+rVV10": 2.12, "r²SCAN": 1.92, "PBEsol": 2.18, "LDA": 2.24, "HSE06": 2.0}, {"member": "n = 6 (Ga36Be6Ti6N48)", "r²SCAN+rVV10": 3.18, "r²SCAN": 2.89, "PBEsol": 3.43, "LDA": 3.62, "HSE06": 2.94}, {"member": "n = 8 (Ga32Be8Ti8N48)", "r²SCAN+rVV10": 3.81, "r²SCAN": 3.51, "PBEsol": 4.2, "LDA": 4.46, "HSE06": 3.6}], "agreement": {"margin": 0.05, "all methods": {"on_each_member's_sign": {"agree": 5, "disagree": 0}, "on_each_pair's_order": {"agree": 9, "disagree": 0, "too_close_to_tell": 1}}, "r²SCAN against r²SCAN+rVV10": {"on_each_member's_sign": {"agree": 5, "disagree": 0}, "on_each_pair's_order": {"agree": 9, "disagree": 0, "too_close_to_tell": 1}, "mean_difference": -0.216, "mean_absolute_difference_as_percent_of_the_mean_size": 8.3, "mean_absolute_difference_in_changes_between_members_as_percent_of_their_mean_size": 9.4}, "PBEsol against r²SCAN+rVV10": {"on_each_member's_sign": {"agree": 5, "disagree": 0}, "on_each_pair's_order": {"agree": 9, "disagree": 0, "too_close_to_tell": 1}, "mean_difference": 0.146, "mean_absolute_difference_as_percent_of_the_mean_size": 5.6, "mean_absolute_difference_in_changes_between_members_as_percent_of_their_mean_size": 20.4}, "LDA against r²SCAN+rVV10": {"on_each_member's_sign": {"agree": 5, "disagree": 0}, "on_each_pair's_order": {"agree": 9, "disagree": 0, "too_close_to_tell": 1}, "mean_difference": 0.26, "mean_absolute_difference_as_percent_of_the_mean_size": 10.0, "mean_absolute_difference_in_changes_between_members_as_percent_of_their_mean_size": 33.3}, "HSE06 against r²SCAN+rVV10": {"on_each_member's_sign": {"agree": 5, "disagree": 0}, "on_each_pair's_order": {"agree": 9, "disagree": 0, "too_close_to_tell": 1}, "mean_difference": -0.134, "mean_absolute_difference_as_percent_of_the_mean_size": 5.1, "mean_absolute_difference_in_changes_between_members_as_percent_of_their_mean_size": 11.2}}}, {"quantity": "the wurtzite phase's thickness coupling kt², in %", "methods_and_checks": ["DFT, for one domain at 0 K, from structures that the learned potential PET-MAD proposed. Each functional has its own relaxations. This quantity wasn't checked against measurements in GaN."], "members": [{"member": "n = 0 (Ga48N48)", "r²SCAN+rVV10": 1.6, "r²SCAN": 1.4, "PBEsol": 1.5, "LDA": 1.7, "HSE06": 1.6}, {"member": "n = 2 (Ga44Be2Ti2N48)", "r²SCAN+rVV10": 1.5, "r²SCAN": 1.3, "PBEsol": 1.4, "LDA": 1.6, "HSE06": 1.5}, {"member": "n = 4 (Ga40Be4Ti4N48)", "r²SCAN+rVV10": 1.5, "r²SCAN": 1.2, "PBEsol": 1.4, "LDA": 1.7, "HSE06": 1.4}, {"member": "n = 6 (Ga36Be6Ti6N48)", "r²SCAN+rVV10": 2.8, "r²SCAN": 2.3, "PBEsol": 2.9, "LDA": 3.5, "HSE06": 2.4}, {"member": "n = 8 (Ga32Be8Ti8N48)", "r²SCAN+rVV10": 3.6, "r²SCAN": 3.0, "PBEsol": 3.9, "LDA": 4.7, "HSE06": 3.3}], "agreement": {"margin": 0.15, "all methods": {"on_each_member's_sign": {"agree": 5, "disagree": 0}, "on_each_pair's_order": {"agree": 7, "disagree": 0, "too_close_to_tell": 3}}, "r²SCAN against r²SCAN+rVV10": {"on_each_member's_sign": {"agree": 5, "disagree": 0}, "on_each_pair's_order": {"agree": 7, "disagree": 0, "too_close_to_tell": 3}, "mean_difference": -0.36, "mean_absolute_difference_as_percent_of_the_mean_size": 16.4, "mean_absolute_difference_in_changes_between_members_as_percent_of_their_mean_size": 20.0}, "PBEsol against r²SCAN+rVV10": {"on_each_member's_sign": {"agree": 5, "disagree": 0}, "on_each_pair's_order": {"agree": 7, "disagree": 0, "too_close_to_tell": 3}, "mean_difference": 0.02, "mean_absolute_difference_as_percent_of_the_mean_size": 6.4, "mean_absolute_difference_in_changes_between_members_as_percent_of_their_mean_size": 18.2}, "LDA against r²SCAN+rVV10": {"on_each_member's_sign": {"agree": 5, "disagree": 0}, "on_each_pair's_order": {"agree": 7, "disagree": 0, "too_close_to_tell": 3}, "mean_difference": 0.44, "mean_absolute_difference_as_percent_of_the_mean_size": 20.0, "mean_absolute_difference_in_changes_between_members_as_percent_of_their_mean_size": 47.3}, "HSE06 against r²SCAN+rVV10": {"on_each_member's_sign": {"agree": 5, "disagree": 0}, "on_each_pair's_order": {"agree": 7, "disagree": 0, "too_close_to_tell": 3}, "mean_difference": -0.16, "mean_absolute_difference_as_percent_of_the_mean_size": 7.3, "mean_absolute_difference_in_changes_between_members_as_percent_of_their_mean_size": 20.0}}}, {"quantity": "the wurtzite phase's C33, in GPa", "methods_and_checks": ["DFT, for one domain at 0 K, from structures that the learned potential PET-MAD proposed. Each functional has its own relaxations. Against measurements, the stiffness of stress-free cells in r²SCAN+rVV10 had errors of −2 to +5% (5 values) in GaN."], "members": [{"member": "n = 0 (Ga48N48)", "r²SCAN+rVV10": 404.0, "r²SCAN": 399.0, "PBEsol": 382.0, "LDA": 409.0, "HSE06": 401.0}, {"member": "n = 2 (Ga44Be2Ti2N48)", "r²SCAN+rVV10": 389.0, "r²SCAN": 384.0, "PBEsol": 368.0, "LDA": 393.0, "HSE06": 387.0}, {"member": "n = 4 (Ga40Be4Ti4N48)", "r²SCAN+rVV10": 369.0, "r²SCAN": 365.0, "PBEsol": 350.0, "LDA": 373.0, "HSE06": 367.0}, {"member": "n = 6 (Ga36Be6Ti6N48)", "r²SCAN+rVV10": 333.0, "r²SCAN": 330.0, "PBEsol": 315.0, "LDA": 333.0, "HSE06": 331.0}, {"member": "n = 8 (Ga32Be8Ti8N48)", "r²SCAN+rVV10": 317.0, "r²SCAN": 315.0, "PBEsol": 299.0, "LDA": 314.0, "HSE06": 316.0}], "agreement": {"margin": 1.5, "all methods": {"on_each_member's_sign": {"agree": 5, "disagree": 0}, "on_each_pair's_order": {"agree": 10, "disagree": 0}}, "r²SCAN against r²SCAN+rVV10": {"on_each_member's_sign": {"agree": 5, "disagree": 0}, "on_each_pair's_order": {"agree": 10, "disagree": 0}, "mean_difference": -3.8, "mean_absolute_difference_as_percent_of_the_mean_size": 1.0, "mean_absolute_difference_in_changes_between_members_as_percent_of_their_mean_size": 3.5}, "PBEsol against r²SCAN+rVV10": {"on_each_member's_sign": {"agree": 5, "disagree": 0}, "on_each_pair's_order": {"agree": 10, "disagree": 0}, "mean_difference": -19.6, "mean_absolute_difference_as_percent_of_the_mean_size": 5.4, "mean_absolute_difference_in_changes_between_members_as_percent_of_their_mean_size": 4.8}, "LDA against r²SCAN+rVV10": {"on_each_member's_sign": {"agree": 5, "disagree": 0}, "on_each_pair's_order": {"agree": 10, "disagree": 0}, "mean_difference": 2.0, "mean_absolute_difference_as_percent_of_the_mean_size": 0.9, "mean_absolute_difference_in_changes_between_members_as_percent_of_their_mean_size": 8.7}, "HSE06 against r²SCAN+rVV10": {"on_each_member's_sign": {"agree": 5, "disagree": 0}, "on_each_pair's_order": {"agree": 10, "disagree": 0}, "mean_difference": -2.0, "mean_absolute_difference_as_percent_of_the_mean_size": 0.6, "mean_absolute_difference_in_changes_between_members_as_percent_of_their_mean_size": 1.7}}}]}